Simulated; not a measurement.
{"material": "amorphous In₃₂Zn₂₉Sn₂₈Zr₁₁ oxide", "family": "amorphous oxide semiconductors", "design": {"base": "In", "second": "Sn", "second_percent": 28, "third": "Zn", "third_percent": 29, "fourth": "Zr", "fourth_percent": 11}, "nominal_atomic_percent": {"In": 12.55, "O": 60.78, "Sn": 10.98, "Zn": 11.37, "Zr": 4.31}, "method": "The learned potential PET-MAD-S 1.6 cooled 6 melts of about 98 atoms (starting temperature 3200 to 3600 K) at 71 to 240 K/ps, with its pressure corrected to DFT's, to 45% of their starting temperature, and then to 300 K in a few ps. r²SCAN+rVV10 then relaxed each glass's atoms and volume at 0 K. Springs kept the hot anions from pairing. So fast a quench leaves more disorder than a real glass has, and the composition may really crystallise or unmix. VASP then calculated the cells in r²SCAN+rVV10 at one k-point, without spin. A cell counts as relaxed if no force is over 0.15 eV/Å. A learned potential proposes how the ions follow a strain or a field, and directions in which it slides are pinned. That can leave one cell's modulus a fifth too high. The moduli are Voigt's averages, an upper bound. Neighbours are counted within 1.32 times the cation's usual distance to its three nearest anions, and their means are over the cations. The mean bond length averages each kind of bond's median. The formation energy is from the elements' crystals and molecules, whose runs had their own cutoff and k-meshes, with no correction. The electrons' responses are plain r²SCAN's. ε∞ is from our DFT code, by perturbation theory on a 3×3×3 mesh, with the cells as VASP had relaxed them. The ions' part of κ is VASP's, with Born charges from a finite field at one k-point. The spectrum is VASP's, of independent electrons on a 3×3×3 mesh, with the empty bands raised by HSE06's shift. Tauc's line is fitted where α is 30,000 to 200,000 per cm, and no gap is given where it ends well below the cells' lowest transitions. The index is at 633 nm, from our DFT code's ε∞, with that spectrum's dispersion.", "check_against_measurements": {"summary": "Against measurements on dense films and bulk glasses of oxides and oxynitrides, this method's mean error, and its root-mean-square error in a change, were: density 1% low and 5% (45 cases); Young's modulus 18% low and 21% (29 cases); index 1% high and 3% (34 cases); dielectric constant κ 3% low and 37% (76 cases); Tauc gap 13% low and 23% (31 cases, and 1 with no value). Over amorphous materials of all sorts, they were 1% high and 2% for 50 bond lengths, and 1% high and 13% for 53 coordination numbers. No formation energy or thermal conductivity was compared. Those cases had ε∞ from VASP's finite field at one k-point, so the index and κ with our DFT code's ε∞ haven't been compared with measurements.", "properties": {"density": {"bar": "met", "least_change_taken_as_resolved": "12%"}, "Young's modulus": {"bar": "missed, with an error in a change of 21% (23% among films), against a bar of 11% and 64% for predicting no change", "least_change_taken_as_resolved": "26%"}, "refractive index": {"bar": "missed, with an error in a change of 4.1% among films, against a bar of 3.5% and 19% for predicting no change", "least_change_taken_as_resolved": "7%"}, "dielectric constant κ": {"bar": "missed, with an error in a change of 37% (45% among films), against a bar of 15% and 90% for predicting no change", "least_change_taken_as_resolved": "57%"}, "mean bond length": {"bar": "missed, with an error in a change of 2.7% among films, against a bar of 2% and 22% for predicting no change", "least_change_taken_as_resolved": "4%"}, "mean coordination number": {"bar": "missed, with an error in a change of 13% (15% among films), against a bar of 10% and 69% for predicting no change", "least_change_taken_as_resolved": "17%"}}}, "density_g_per_cm3": {"mean": 6.392, "standard_error": 0.039, "cells": 6}, "youngs_modulus_gpa": {"mean": 119.01, "standard_error": 3.625, "cells": 6}, "refractive_index": {"mean": 2.135, "standard_error": 0.008, "cells": 4}, "static_dielectric_constant": {"mean": 17.337, "standard_error": 0.55, "cells": 4}, "mean_coordination": {"mean": 5.476, "standard_error": 0.037, "cells": 6}, "mean_bond_length_angstrom": {"mean": 2.09, "standard_error": 0.004, "cells": 6}, "formation_energy_ev_per_atom": {"mean": -1.964, "standard_error": 0.011, "cells": 6}, "reuss_lower_bound_on_youngs_modulus_gpa": 109.783, "neighbours": {"In": {"O": {"number": 5.77, "median_distance_angstrom": 2.161}}, "O": {"In": {"number": 1.193, "median_distance_angstrom": 2.161}, "Sn": {"number": 1.064, "median_distance_angstrom": 2.072}, "Zn": {"number": 0.835, "median_distance_angstrom": 1.989}, "Zr": {"number": 0.441, "median_distance_angstrom": 2.134}}, "Sn": {"O": {"number": 5.862, "median_distance_angstrom": 2.072}}, "Zn": {"O": {"number": 4.463, "median_distance_angstrom": 1.989}}, "Zr": {"O": {"number": 6.32, "median_distance_angstrom": 2.134}}}, "notes_on_the_results": {"remarks": ["1 of the 6 melts showed Bragg peaks at first, and ended amorphous only when cooled again, faster.", "HSE06's highest filled and lowest empty levels at Γ, which may be a defect's, lie 2.79, 2.48, 2.64, 2.61 eV apart in the cells. It puts the six levels on each side of the gap 1.16 eV further apart, on average, than r²SCAN does.", "No Tauc gap is given, since the fitted line ends below the cells' lowest transitions.", "The cells' own indices are 2.148, 2.123, 2.149, 2.118, and those cells' mean density is 6.402 g/cm³."]}, "run_times": ["r²SCAN response to a field in our DFT code, 4 runs (97 atoms): 26 to 31 s each on one H100."]}